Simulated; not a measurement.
{"formula": "Ca6N3I2Br", "space_group": "P-3m1", "property": "band gap", "method": {"name": "HSE06, without phonons or spin–orbit coupling, but for the values that name the coupling", "program": "dft", "known_error": "In our tests on 150 semiconductors to which it gave 1 to 4 eV, HSE06 missed the measured gap by 0.3 eV on average, and was up to about 1 eV too narrow in ionic ones."}, "notes": ["The change that spin–orbit coupling makes to the gap is from HSE06 made self-consistent with it.", "In our tests on 16 gaps under 4 eV, HSE06 with the coupling was 0.2 eV narrower than measured on average, and it can be 1 eV narrower in an ionic crystal."], "values": {"band_gap_eV": 3.38, "gap_type": "indirect", "valence_top_at": "Γ", "conduction_bottom_at": "M", "least_direct_gap_eV": 3.49, "least_direct_gap_at": "Γ", "band_gap_with_spin_orbit_eV": 3.17, "least_direct_gap_with_spin_orbit_eV": 3.27}, "structure": {"cell": {"a": 3.772, "c": 21.379}, "sites": [["Ca", "2c", 0, 0, 0.285], ["Ca", "2d", "1/3", "2/3", 0.056], ["Ca", "2d", "1/3", "2/3", 0.6029], ["N", "1a", 0, 0, 0], ["N", "2d", "1/3", "2/3", 0.3411], ["I", "2d", "1/3", "2/3", 0.8295], ["Br", "1b", 0, 0, 0.5]], "relaxed_in": "r²SCAN", "starting_structure": "a calculated one, made by putting other elements into a structure from the Materials Project or the Crystallography Open Database and relaxing it with the learned potential PET-OMat"}, "ground_state": {"method": "r²SCAN", "program": "dft", "energy_above_hull_meV_per_atom": 4, "band_gap_eV": 2.74, "band_gap_with_spin_orbit_eV": 2.58, "magnetic_order": "none"}, "run_times": {"this_property": ["HSE06 single point with band energies, 2 runs (12 atoms): 12 s (25 k-points, bands at 1 k-point) and 31 s (36 k-points, bands at 5 k-points) on 16 vCPUs (AMD EPYC).", "HSE06+SOC single point with band energies (12 atoms, 25 k-points, bands at 1 k-point): 72 s on 16 vCPUs (AMD EPYC).", "Together these used 31 vCPU-minutes."]}}